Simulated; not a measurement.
{"formula": "CdIn2S4", "space_group": "Fd-3m", "property": "the electronic and static permittivities, Born charges and optical vibrations at Γ", "method": {"name": "the dielectric response, starting from the crystal as relaxed in PBE+D3", "program": "our DFT code", "run_in": "PBE+D3", "as_run": ["Our DFT code calculated the response to a field and the vibrations at Γ by perturbation theory in PBE+D3, for the relaxed crystal. The k-mesh may be coarse for the vibrations. It wasn't refined further, since a small error in their forces would change the static permittivity by under 4%."], "by_quantity": ["birefringence: PBE+D3, of the electrons alone, at long wavelengths; in size", "refractive index: PBE+D3, of the electrons alone, at long wavelengths"], "in_general": "Perturbation theory gives the electronic permittivity and, except in most magnets, the Born charges. Where it can't take the ground state's functional, another stands in. Harmonic vibrations give the ions' part. Against measurements, r²SCAN's electronic permittivity was typically 5% off (HSE06's 2%), at worst 31% high or 66% low, and the top frequency 3%. Across 120 crystals, r²SCAN's static permittivity was typically 4% off below 20, and 21% above. Our DFT code gives the electrons' response and force constants. A repeat uses VASP. Our own scripts take slopes where runs give only forces or Berry phases, impose symmetry and sum rules, find the modes, and apply Gonze and Lee's formulas.", "caveats": ["In our tests r²SCAN's ε∞ was 7% above measurement in GaAs, but 29% in Cu₂O, whose band edge has d states.", "It is calculated as a normal spinel, with all the Cd on the tetrahedral sites. Real samples can be partly inverted."]}, "caution": "Some of these results are doubtful; see the notes after them.", "values": {"electronic_permittivity": 7.15, "static_permittivity": 13.3, "refractive_index": 2.674, "birefringence": 0, "lowest_optical_vibration_at_Γ_in_cm⁻¹": 48, "highest_vibration_at_Γ_without_the_longitudinal_shift_in_cm⁻¹": 352, "highest_vibration_at_Γ_with_the_longitudinal_shift_in_cm⁻¹": 352}, "structure": {"origin_choice": 2, "cell": {"a": 10.89}, "sites": [["Cd", "8a", 0.125, 0.125, 0.125], ["In", "16d", 0.5, 0.5, 0.5], ["S", "32e", 0.2592, 0.2592, 0.2592]], "relaxed_in": "PBE+D3", "starting_structure": "a measured one from the Crystallography Open Database"}, "notes_on_the_results": {"notes": ["Our DFT code calculated the response to a field and the vibrations at Γ by perturbation theory in PBE+D3, for the relaxed crystal. The k-mesh may be coarse for the vibrations. It wasn't refined further, since a small error in their forces would change the static permittivity by under 4%.", "Electronic permittivity ε∞, with the ions held: 7.15. Well below the gap and above the vibrations, the mean gives a refractive index of 2.674. In PBE+D3, whose gaps are usually too narrow, the least direct gap is only 1.36 eV, so the index and the figures that follow from it may be too large. In our tests r²SCAN's ε∞ was 7% above measurement in GaAs, but 29% in Cu₂O, whose band edge has d states.", "Born charges in e, as means over directions: Cd +2.52, In +3.43 (principal values +2.99, +2.99 and +4.31), S −2.34 (principal values −2.81, −2.11 and −2.11).", "Static permittivity, with the ions free and the cell held: 13.3. Of the 6.18 that the ions add to the mean, 5.02 comes from the vibration at 211 cm⁻¹ (kinetic energy 69% S and 31% In) and 0.69 from that at 297 cm⁻¹ (87% S). The lowest vibration that adds 0.1 or more is at 66 cm⁻¹ (44% Cd, 42% In and 14% S), and adds 0.18. The polar vibrations' mean frequency, weighted by what each adds and taken over inverse squares, is 190 cm⁻¹.", "Optical vibrations at Γ, without the longitudinal shift, in cm⁻¹: 48 (×3), 66* (×3), 77 (×2), 91 (×3), 169* (×3), 173 (×3), 184, 185 (×2), 211* (×3), 225 (×3), 237 (×3), 271 (×2), 297 (×3), 297* (×3), 351, 352. Those marked * are infrared-active. The lowest one's kinetic energy is 85% In and 15% S, and the highest one's 100% S. With the field that a long polar wave brings, the polar vibrations reach 326 cm⁻¹ at most, so the highest frequency is still the 352 of one that isn't polar."], "on_the_method": {"caveats": ["In PBE+D3, whose gaps are usually too narrow, the least direct gap is only 1.36 eV, so the index and the figures that follow from it may be too large."]}}, "run_times": {"this_calculation": ["Our DFT code, PBE+D3 DFPT Γ-point phonons, permittivity and Born charges with their ground state (14 atoms, 4×4×4 k-mesh, 8×8×8 k-mesh for the field's response in a reduced basis): 57 s on 16 vCPUs (AMD EPYC)."]}}